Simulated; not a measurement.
{"formula": "Sc6Zn5Si", "space_group": "Cmmm", "property": "relaxed structure and formation energy", "method": {"name": "r²SCAN", "program": "dft", "known_error": "On alloys and other crystals with few anions or none in our tests, it missed measured formation enthalpies by 0.05 eV per atom and volumes by 1.5% on average. Its competing phases and elements may have used any of our builds. Put on one zero, their energies agreed within 0.13 meV per atom in nine of ten, but about one magnetic run in fifty ended in another state."}, "notes": ["A learned potential took the relaxation's first steps, and DFT finished it. No distortion of lower symmetry was looked for, except any that an order of spins or orbitals brings, so the crystal may be unstable against one.", "The hull is built from a list of measured and predicted phases of these elements, in the same method. Most of those were relaxed by a learned potential and then loosely by DFT, which in a few left the potential's cell as it was.", "In our tests the cohesive energies of 22 transition metals missed by 0.4 eV per atom on average, and a compound carries its elements' errors in proportion.", "The states at the Fermi level are averaged over about 0.1 eV.", "A label such as Sc1 counts that element's sites, in the structure's order.", "The formation energy is relative to hcp Sc (ferromagnetic in r²SCAN, unlike the real metal; the moments lower that metal by about 40 meV per Sc atom), hcp Zn and diamond Si.", "Our list of phases has no other structure of this formula, so none was compared."], "structure": {"cell": {"a": 4.685, "b": 14.121, "c": 6.62}, "sites": [["Sc", "4k", 0, 0, 0.2553], ["Sc", "8n", 0, 0.3351, 0.2497], ["Zn", "2b", 0.5, 0, 0], ["Zn", "4i", 0, 0.1666, 0], ["Zn", "4j", 0, 0.1763, 0.5], ["Si", "2c", 0.5, 0, 0.5]], "relaxed_in": "r²SCAN", "before_relaxation": {"source": "a calculated one from the Alexandria database", "space_group": "Cmmm", "cell": {"a": 4.718, "b": 14.202, "c": 6.63}, "sites": [["Sc", "4k", 0, 0, 0.2561], ["Sc", "8n", 0, 0.3358, 0.2506], ["Zn", "2b", 0.5, 0, 0], ["Zn", "4i", 0, 0.1668, 0], ["Zn", "4j", 0, 0.1759, 0.5], ["Si", "2c", 0.5, 0, 0.5]]}}, "values": {"formation_energy_eV_per_atom": -0.462, "energy_above_hull_meV_per_atom": 35, "cohesive_energy_eV_per_atom": 3.48, "band_gap_eV": 0.0, "states_at_fermi_level_per_eV_per_atom": 0.78, "unenhanced_sommerfeld_coefficient_mJ_per_K2_per_mol_of_atoms": 1.83, "density_g_per_cm3": 4.74, "volume_Å3_per_atom": 18.25, "magnetic_order": "none", "dimensions_of_bonding": 3, "is_polar": false, "nearest_neighbours_Å": {"Sc–Zn": 2.79, "Sc–Si": 2.85}, "neighbours": {"Sc1": "2 Si at 2.85 Å, 6 Zn (2 at 2.89, 2 at 2.90 and 2 at 2.97 Å) and 6 Sc (1 at 3.24, 4 at 3.30 and 1 at 3.38 Å)", "Sc2": "7 Zn at 2.79 to 2.90 Å, 1 Si at 2.86 Å and 6 Sc (2 at 3.30, 2 at 3.31 and 2 at 3.36 Å)", "Zn1": "8 Sc (4 at 2.86 and 4 at 2.89 Å), 2 Si at 3.31 Å and 4 Zn at 3.32 Å", "Zn2": "8 Sc (4 at 2.87 and 4 at 2.90 Å) and 6 Zn (2 at 3.31 and 4 at 3.32 Å)", "Zn3": "8 Sc (2 at 2.79, 4 at 2.87 and 2 at 2.97 Å) and 4 Zn (2 at 3.13 and 2 at 3.31 Å)", "Si": "8 Sc (4 at 2.85 and 4 at 2.86 Å) [cube]"}, "lowest_mixture_of_other_formulas": [{"formula": "ScZn", "space_group": "Pm-3m", "share_of_atoms": 0.611, "formation_energy_eV_per_atom": -0.407, "structure_is_from": "the Materials Project"}, {"formula": "Sc5Si3", "space_group": "P6_3/mcm", "share_of_atoms": 0.222, "formation_energy_eV_per_atom": -0.81, "structure_is_from": "the Materials Project"}, {"formula": "ScZn2", "space_group": "P6/mmm", "share_of_atoms": 0.167, "formation_energy_eV_per_atom": -0.407, "structure_is_by_analogy": true}], "energy_above_that_mixture_meV_per_atom": 35}, "notes_on_the_results": {"notes": ["The relaxed crystal is itself among the listed phases, one from Alexandria.", "No lower state came from starting with parallel or opposed spins."]}, "run_times": {"relaxation_and_ground_state": ["The learned potential PET-MAD, first guess at the structure, which DFT may not use (12 atoms): 10 s on 4 vCPUs (Intel Xeon).", "r²SCAN single point, 8 runs (12 atoms): from 13 s (144 k-points, light settings) to 38 s (144 k-points, spin-polarised, light settings) on 4 vCPUs (AMD EPYC), summing to 3.5 min.", "r²SCAN single point, 3 runs: from 7 s (12 atoms, 432 k-points) to 15 s (12 atoms, 144 k-points, spin-polarised, light settings) on 16 vCPUs (AMD EPYC), summing to 35 s.", "r²SCAN relaxation (12 atoms, 200 k-points, 5 steps): 10 s on 16 vCPUs (AMD EPYC).", "r²SCAN single point with band energies (12 atoms, 192 k-points, bands at 188 k-points): 12 s on 16 vCPUs (AMD EPYC).", "Together these used 30 vCPU-minutes."]}}